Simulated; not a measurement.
{"formula": "CsTl(NO3)2", "space_group": "C2/c", "property": "orbital make-up of the electronic states", "method": {"name": "r²SCAN, with Löwdin's projections of the states", "program": "our DFT code", "known_error": "In our tests on 61 crystals, our DFT code and VASP agreed within 0.05 eV on a centre and 1 point on a share nine times in ten, but another choice of orbitals often changes a share by 10 to 60% of itself, and typically moves a centre by 0.1 eV, or by 0.3 for an early metal's d and 0.7 for a metal's p."}, "notes": ["Our DFT code projects the states on free atoms' orbitals, made orthogonal by Löwdin's method, and our own script averages over energy, so counts and shares are approximate.", "A shell's centre is the mean energy of the middle 80% of its filled states, over all its element's atoms, and its marks are the means around their 10% and 90% points. Its count includes its share of the bonds, so a formally empty shell has one too.", "What a shell has below the lowest energy that is counted, as in the 2s bands of N, O and F, is left out, so its count can be short.", "Energies are from the valence-band top, and states are counted down to −12 eV, or −17 for Cs 5p and Tl 6s. A shell may have gaps between its marks, so its centre is a mean and needn't be a level. Weight in a distant band can pull a mark far out, and the centre too.", "The shares of the highest filled and the lowest empty state are means over any states that are degenerate with them. Those within 0.3 eV can differ, since a flatter band nearby can outweigh that state.", "The rest of the states lies in shells that aren't named, such as most elements' outer s, or in no orbital, as between the atoms. Most metals' empty p shells aren't projected on, so their neighbours' counts and shares take in part of that weight.", "The empty d shell of Cs isn't projected on, so the other atoms' shares take in part of that weight.", "These states are calculated without spin–orbit coupling, which would split Cs 5p and Tl 6p.", "The remaining notes are on the crystal's structure and ground state.", "The gap in r²SCAN is typically 20 to 30% too narrow, by our tests."], "structure": {"cell": {"a": 9.852, "b": 11.157, "c": 7.894, "beta": 114.04}, "sites": [["Cs", "4e", 0, 0.1426, 0.25], ["Tl", "4e", 0, 0.622, 0.25], ["N", "8f", 0.2243, 0.3989, 0.2808], ["O", "8f", 0.0985, 0.4054, 0.1477], ["O", "8f", 0.2092, 0.1992, 0.6776], ["O", "8f", 0.2186, 0.0084, 0.6271]], "relaxed_in": "r²SCAN", "starting_structure": "a calculated one from the Alexandria database"}, "values": {"filled_shells": {"Cs 5p": {"electrons_per_atom": 6.0, "centre_eV": -6.0, "lower_mark_eV": -6.4, "upper_mark_eV": -5.7}, "Tl 6s": {"electrons_per_atom": 1.9, "centre_eV": -2.3, "lower_mark_eV": -4.0, "upper_mark_eV": -0.6}, "Tl 6p": {"electrons_per_atom": 0.5, "centre_eV": -4.3, "lower_mark_eV": -9.9, "upper_mark_eV": -0.8}, "N 2p": {"electrons_per_atom": 1.8, "centre_eV": -7.65, "lower_mark_eV": -8.0, "upper_mark_eV": -7.1}, "O 2p": {"electrons_per_atom": 4.5, "centre_eV": -2.97, "lower_mark_eV": -8.0, "upper_mark_eV": -0.2}}, "shares_within_0.3_eV_of_the_valence_band_top_percent": {"O 2p": 97, "Tl 6s": 1, "Tl 6p": 1, "the rest": 1}, "shares_within_0.3_eV_of_the_conduction_band_bottom_percent": {"O 2p": 49, "N 2p": 36, "Tl 6p": 9, "the rest": 5}, "shares_of_the_highest_filled_state_percent": {"O 2p": 95, "Tl 6s": 4, "the rest": 1}, "shares_of_the_lowest_empty_state_percent": {"O 2p": 44, "N 2p": 34, "Tl 6p": 16, "the rest": 5}}, "ground_state": {"method": "r²SCAN", "program": "our DFT code", "energy_above_hull_meV_per_atom": 19, "magnetic_order": "none"}, "notes_on_the_results": {"notes": ["The highest energy at which Cs 5p holds most of the states is −5.85 eV, and the next band begins 2.05 eV above that."]}, "run_times": {"this_property": ["Our DFT code, r²SCAN single point with density of states (20 atoms, 4×4×4 k-mesh, 8×8×8 k-mesh for the density of states): 52 s on 16 vCPUs (Intel Xeon)."]}}